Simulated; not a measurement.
{"fragment": "Al(acac)(CH3)2", "formula": "AlC7H13O2", "abbreviations": {"acac": "acetylacetonate, C5H7O2"}, "face": "η₂-CuAl(001)", "about": "Part of a network of reactions for the thermal atomic layer deposition of CuAl on itself. The slab was cut from the crystal at rev-vdW-DF2's lattice (a = 12.064, b = 4.085, c = 6.914 Å), and is 11.3 Å thick, with its lowest 70% of atoms held and Al and Cu outermost. That cell is monoclinic, with β = 124.9°. In rev-vdW-DF2 it had the lowest surface energy of 43 endings of 6 low-index faces that aren't polar, each in its smallest cell, at chemical potentials midway between those of the film's equilibria with its two neighbouring solids. In rev-vdW-DF2's tests of this slab with Cl, CO and an adatom, a finer k-mesh than the energies' moved an energy of adsorption by up to 0.02 eV (1.6%), a wider cell (where the site was the same) by 0.01 eV (1.1%), and more held layers by 0.05 eV (3.6%), where the percentages are of those energies' mean size. The film is taken to be this form of the crystal, though it may grow in another, or be amorphous.", "method": "Plane-wave PAW DFT. rev-vdW-DF2 made the structures and vibrations, from starts that learned potentials proposed, and r²SCAN+rVV10, optB88-vdW and RPBE are single points on those structures. optB88-vdW is close kin to rev-vdW-DF2, so their agreement shows little, and RPBE has no dispersion, so it binds large fragments too weakly. A star marks what is adsorbed. Each fragment is alone in its cell on a clean face, where a film that grows is crowded and rough. Energies are electronic, with no zero-point energy unless they say so. The slab is Al72Cu66, with its lowest 96 atoms held, in a cell of 1.48 nm² by 30 Å, with a dipole correction. Its k-mesh is 2×2 shifted for structures and 3×3 shifted for energies, which are extrapolated from a Gaussian smearing of 0.2 eV. Each energy had a search for lower electronic states. rev-vdW-DF2's also tested for a magnet, and the other methods have spin only where it found one. Free molecules and solids were relaxed in rev-vdW-DF2 too, in cells and meshes of their own, and each method has one cutoff for them and the slab. Atoms count as bonded within 1.22 times the sum of their covalent radii plus 0.1 Å, and hollows of different stacking aren't told apart. Wavenumbers are with the slab held still, so by the reduced mass the stretch of a bond to one of its atoms is too low, by up to about half where that atom is much the lighter.", "search": "The learned potential PET-MAD relaxed 112 starts, which were made by docking it at random sites. It then tried 96 changes to the lowest. Another learned potential relaxed 144 more starts. DFT relaxed 4 of the proposed structures.", "known_errors": ["Against 9 binding energies of H, O and small molecules on Ru, Rh and Ir, derived from measurements, the mean absolute error was 0.33 eV (29% of the mean size) in rev-vdW-DF2, 0.49 (43%) in r²SCAN+rVV10, 0.33 (29%) in optB88-vdW and 0.29 (25%) in RPBE. In rev-vdW-DF2, all of them were too strong. RPBE's error is mostly that of NH₃ and two alkanes, which it binds too weakly or not at all. In rev-vdW-DF2, 7 differences between them of over 0.2 eV (0.61 on average) were 25% off, and 100% had the right sign. So rev-vdW-DF2 missed our pass mark (0.2 eV and 25%, with differences under 50% off and 85% right in sign). Trends between faces are barely tested. No measured case had a halogen, a precursor or a large ligand, or was on Mo or a compound.", "In all 26 whole reactions that were checked against tabulated enthalpies (of metal halides, carbonyls and RuO₄), all four methods put the way from the gaseous precursor to the film too far uphill, by a mean 1.6 to 1.9 eV a molecule (47% to 57% of the mean size). Their spread doesn't show this error, and how it's shared among the steps is unknown.", "A random 75 early fragments were searched again, about three times as hard and from another seed. In rev-vdW-DF2 that found a state over 0.1 eV lower (3% of a mean formation energy) in 6 of them, by at most 0.8 eV. The larger ones among them had had about 50 to 65 starts on PET-MAD, where later ones have 112."], "first_starts_that_became_something_else_on_PET-MAD": {"Al(acac)(CH3)* + CH3*": 21, "Al(cyclo[C(CH3)(O)C(CH3)(O)CH])(CH3)2*": 1}, "adsorption_energy_eV": {"reaction": "Al(acac)(CH3)2(g) → Al(acac)(CH3)2*", "rev-vdW-DF2": -2.21, "r²SCAN+rVV10": -2.38, "optB88-vdW": -2.42, "RPBE": -0.32, "range": "2.10 eV, 115% of their mean size (0.21 eV without RPBE)", "signs": "agree"}, "formation_energy_eV": {"reaction": "Al(solid) + 7 CH4(g) + 2 H2O(g) → Al(acac)(CH3)2* + 9.5 H2(g)", "rev-vdW-DF2": 2.46, "r²SCAN+rVV10": 2.99, "optB88-vdW": 1.88, "RPBE": 5.47, "range": "3.59 eV, 112% of their mean size (1.11 eV without RPBE)", "signs": "agree"}, "desorption": {"about": "Whole, by detailed balance with an ideal gas, assuming that every collision sticks with no barrier, on 15 sites a nm². It may react sooner. The adsorbate's atoms vibrate harmonically on a rigid slab, with imaginary modes and those under 50 cm⁻¹ raised to that, which understates the entropy of what is loosely bound.", "°C": [200, 300, 400], "rev-vdW-DF2_zero_point_change_on_adsorbing_eV": -0.01, "free_energy_of_adsorption_at_10_Pa_eV": {"rev-vdW-DF2": [-0.62, -0.29, 0.04], "r²SCAN+rVV10": [-0.8, -0.46, -0.13], "optB88-vdW": [-0.84, -0.5, -0.17]}, "log10_rate_constant_per_s": {"rev-vdW-DF2": [-2.8, 1.2, 4.0], "r²SCAN+rVV10": [-4.7, -0.3, 2.7], "optB88-vdW": [-5.1, -0.7, 2.4], "range": [2.3, 1.9, 1.6]}, "unbound_at_this_structure_or_too_weakly_bound_for_a_rate_in": ["RPBE"]}, "in_rev-vdW-DF2": {"bonded": "O to 1 Al (×2); C to 1 Al", "bonds_to_the_slab_Å": {"O15–Al(s)": [1.91], "C18–Al(s)": [2.12], "O23–Al(s)": [1.88]}, "own_bonds_Å": {"Al1–C2": 1.97, "Al1–C6": 1.97, "C10–C14": 1.49, "Al1–O15": 1.89, "C14–O15": 1.43, "C14–C16": 1.36, "C16–C18": 1.48, "C18–C19": 1.52, "Al1–O23": 1.88, "C18–O23": 1.49}, "bader_charge_e": -1.66, "bader_charges_e": {"Al1": 2.38, "C2": -0.71, "C6": -0.7, "C10": 0.04, "C14": 0.35, "O15": -1.42, "C16": -0.08, "C18": -0.1, "C19": 0.03, "O23": -1.42}, "work_function_eV": {"clean": 4.1, "with_it": 3.96}, "largest_move_of_a_slab_atom_Å": 0.45, "wavenumbers_cm-1": "57 71 81 96 114 132 138 147 180 195 201 207 208 233 242 257 267 303 364 383 399 466 520 550 562 576 595 607 666 669 698 711 736 821 836 915 995 1002 1011 1045 1135 1166 1173 1194 1269 1349 1358 1376 1395 1404 1408 1410 1413 1429 1442 1565 2876 2911 2913 2920 2945 2956 2969 2970 2974 2994 3012 3023 3057", "poses_and_their_eV_above_it_on_the_structures_mesh": [["O to 1 Al (×2); C to 1 Al", 0.0], ["C to 1 Al (×2); O to 1 Al", 0.32]], "structure_Å": "Al1 0.00 0.00 3.01; C2 -1.70 0.99 2.87; H3 -1.57 1.95 2.33; H4 -2.02 1.27 3.90; H5 -2.54 0.46 2.41; C6 0.52 -0.39 4.87; H7 -0.27 -1.00 5.35; H8 1.48 -0.90 5.03; H9 0.55 0.55 5.44; C10 3.56 1.17 3.11; H11 4.52 0.66 3.24; H12 3.17 1.46 4.10; H13 3.72 2.11 2.55; C14 2.57 0.29 2.43; O15 1.35 0.95 2.08; C16 2.60 -1.08 2.46; H17 3.52 -1.51 2.87; C18 1.61 -2.06 2.01; C19 1.49 -3.29 2.89; H20 0.82 -4.03 2.42; H21 2.47 -3.77 3.03; H22 1.07 -3.05 3.89; O23 0.25 -1.46 1.86; Al(s) 1.43 1.36 0.22; Al(s) 2.58 -2.50 0.17; Al(s) -0.61 -1.58 0.19"}, "run_times": ["a search for a fragment's poses with the learned potential PET-MAD (161 atoms): 1,554 s on 16 vCPUs (AMD EPYC).", "relaxations with a learned potential, and not DFT (161 atoms): 17 s on one shared H100.", "rev-vdW-DF2 relaxation of a slab, 5 runs (138 to 161 atoms): 83 to 928 s each on 16 vCPUs (AMD EPYC, Intel Xeon).", "rev-vdW-DF2 single point on a slab, with a search for lower electronic states, 3 runs (138 to 161 atoms): 58 to 892 s each on 16 vCPUs (AMD EPYC, Intel Xeon).", "r²SCAN+rVV10 single point on a slab, with a search for lower electronic states, 2 runs (138 to 161 atoms): 311 to 402 s each on 16 vCPUs (AMD EPYC).", "optB88-vdW single point on a slab, with a search for lower electronic states, 2 runs (138 to 161 atoms): 238 to 316 s each on 16 vCPUs (Intel Xeon).", "RPBE single point on a slab, with a search for lower electronic states, 2 runs (138 to 161 atoms): 117 to 166 s each on 16 vCPUs (Intel Xeon).", "rev-vdW-DF2 force constants of an adsorbate by finite differences in the DFT code, 4 runs (161 atoms): 1,739 to 4,788 s each on 16 vCPUs (AMD EPYC, Intel Xeon)."]}